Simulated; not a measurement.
{"formula": "Fr2NaCeF6", "space_group": "Fm-3m", "property": "band gap", "method": {"name": "HSE06, without phonons or spin–orbit coupling", "program": "dft", "known_error": "We have no test on such magnets, and in our tests on 44 magnetic insulators of 3d metals HSE06 missed the measured gap by 0.7 eV on average."}, "notes": ["The least direct gap is taken within one spin.", "Spin–orbit coupling, which is left out, splits a partly filled f shell, and may change this gap markedly.", "The remaining notes are on the crystal's structure and ground state.", "Nearly all the compounds of Fr from which the hull is built are copies of like elements' compounds, so a missing competing phase is likelier than usual.", "r²SCAN+U can choose the wrong magnetic order, or give one to a crystal that really has none."], "caution": "The crystal's structure or ground state is in some doubt; see the notes after the results.", "values": {"band_gap_eV": 4.11, "gap_type": "indirect, but nearly direct", "valence_top_at": "W", "conduction_bottom_at": "Γ", "least_direct_gap_eV": 4.12, "least_direct_gap_at": "Γ", "band_gap_with_spin_orbit_eV": null, "sizes_of_the_largest_moments_within_atomic_spheres_μB": {"Ce": 0.93}}, "structure": {"cell": {"a": 9.305}, "sites": [["Fr", "8c", 0.25, 0.25, 0.25], ["Na", "4a", 0, 0, 0], ["Ce", "4b", 0.5, 0.5, 0.5], ["F", "24e", 0.2526, 0, 0]], "relaxed_in": "r²SCAN+U (U = 1 eV on Ce)", "starting_structure": "a guess, made by putting other elements into another crystal's structure, with its cell estimated from like compounds, by learned potentials and a fit to DFT's volumes"}, "ground_state": {"method": "r²SCAN+U", "program": "dft", "energy_above_hull_meV_per_atom": 0, "band_gap_eV": 2.37, "band_gap_with_spin_orbit_eV": 2.3, "magnetic_order": "ferromagnetic", "kind_of_order_is_decided_in_this_method": false}, "notes_on_the_results": {"notes": ["Both edges belong to the majority spin.", "HSE06 with spin–orbit coupling isn't set up here for magnets. The change that the coupling makes in r²SCAN+U would leave a gap of 4.04 eV, but what it does to this partly filled shell there needn't hold in HSE06.", "The remaining notes are on the crystal's structure and ground state.", "The magnetic order is undecided, since the lowest states are too close to rank with confidence."]}, "run_times": {"this_property": ["HSE06 single point (10 atoms, 4×4×4 k-mesh, spin-polarised): 44 s on 16 vCPUs (AMD EPYC)."]}}